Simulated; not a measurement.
{"formula": "Mg2CuZn", "space_group": "P4/mmm", "property": "orbital make-up of the electronic states", "method": {"name": "r²SCAN, with Löwdin's projections of the states", "program": "our DFT code", "known_error": "In our tests on 61 crystals, our DFT code and VASP agreed within 0.05 eV on a centre and 1 point on a share nine times in ten, but another choice of orbitals often changes a share by 10 to 60% of itself, and typically moves a centre by 0.1 eV, or by 0.3 for an early metal's d and 0.7 for a metal's p."}, "notes": ["Our DFT code projects the states on free atoms' orbitals, made orthogonal by Löwdin's method, and our own script averages over energy, so counts and shares are approximate.", "A shell's centre is the mean energy of the middle 80% of its filled states, over all its element's atoms, and its marks are the means around their 10% and 90% points. Its count includes its share of the bonds, so a formally empty shell has one too.", "In our tests against measurement (in arXiv:1505.05245 and arXiv:2007.11150), r²SCAN put the d states of Zn and Cd 1.6 to 3.2 eV too high.", "Energies are from the Fermi level, and states are counted down to −12 eV, or −17 for Zn 3d. A shell may have gaps between its marks, so its centre is a mean and needn't be a level. Weight in a distant band can pull a mark far out, and the centre too.", "Densities of states are of both spins, and are converged to about 5%, except beside narrow peaks and in dips. Those at the Fermi level are averaged over about 0.1 eV, so beside a steep edge they take in its tail."], "caution": "Some of these results are doubtful; see the notes after them.", "structure": {"cell": {"a": 3.166, "c": 6.465}, "sites": [["Mg", "2g", 0, 0, 0.2363], ["Cu", "1c", 0.5, 0.5, 0], ["Zn", "1d", 0.5, 0.5, 0.5]], "relaxed_in": "r²SCAN", "starting_structure": "a calculated one from the Alexandria database"}, "values": {"filled_shells": {"Cu 3d": {"electrons_per_atom": 9.9, "centre_eV": -3.28, "lower_mark_eV": -3.8, "upper_mark_eV": -2.7}, "Zn 3d": {"electrons_per_atom": 10.0, "centre_eV": -7.72, "lower_mark_eV": -7.9, "upper_mark_eV": -7.6}}, "states_at_the_fermi_level_per_eV_per_atom": 0.27, "mean_states_per_eV_per_atom_in_ranges_from_the_fermi_level": {"−1.5 to 0 eV": 0.3, "−0.3 to 0 eV": 0.27, "0 to 0.3 eV": 0.27, "0 to 1.5 eV": 0.28}, "shares_at_the_fermi_level_percent": {"Cu 3d": 5, "the rest": 95}, "states_at_the_fermi_level_per_eV_per_atom_of_its_element": {"Cu 3d": 0.049, "Zn 3d": 0.004}}, "ground_state": {"method": "r²SCAN", "program": "our DFT code", "energy_above_hull_meV_per_atom": 83, "magnetic_order": "none"}, "notes_on_the_results": {"notes": ["Within 1.5 eV of the Fermi level the density of states, per eV and atom and averaged over about 0.1 eV, is highest (0.36) at the lower end of that range. Within 1.5 eV of the Fermi level it is lowest (0.26) at +0.60 eV.", "The rest of the states lies in shells that aren't named, such as most elements' outer s, or in no orbital, as between the atoms. At the Fermi level it is so large that the named shells are a poor description. Most metals' empty p shells aren't projected on, so their neighbours' counts and shares take in part of that weight.", "The remaining notes are on the crystal's structure and ground state.", "Another structure of this formula, one from Alexandria in space group Cmcm, lies 60 meV per atom below the crystal."]}, "run_times": {"this_property": ["Our DFT code, r²SCAN single point with density of states (4 atoms, 726 k-points, 4,410-point k-mesh for the density of states): 18 s on 4 vCPUs (Intel Xeon)."]}}